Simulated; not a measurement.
{"formula": "Ga8SbAs7", "space_group": "F-43m", "property": "point defect", "of": {"defect": "O on As's site", "site": ["As", "24g", 0.0001, 0.25, 0.25]}, "method": {"name": "r²SCAN supercell at one k-point, searched from several starting structures in PBEsol, corrected for its size, and set against HSE06's band edges, with the energies of the states that are stable or nearly so from a larger supercell of 128 atoms", "program": "VASP 6.6.1, with our DFT code for the band edges and the permittivity, and pydefect 0.10.1 for the correction", "known_error": "Twenty donors' levels were 0.15 eV from measured ones on average, but the seven deeper than 0.1 eV were 0.4 off and the worst 1.4; formation energies were 0.5 eV off for Schottky and Frenkel pairs, nearly all in halides, and a like calculation of neutral oxygen vacancies was 0.8 eV off; those tests had no larger supercell."}, "notes": ["O₂ is taken as no richer than at 1000 K and 1 bar, and all else is at 0 K.", "Only the nearest neighbours are listed, so longer bonds may be left out. An element's sites are numbered in the order in which the structure lists them.", "The remaining notes are on the crystal's structure and ground state.", "With spin–orbit coupling a gap in r²SCAN is usually too narrow, so it needn't be nearer the real one than the gap without."], "caution": "The crystal's structure or ground state is in some doubt; see the notes after the results.", "values": {"host_band_gap_eV": 0.91, "stable_charges": [1, -1], "transition_levels": [{"charges": "+1/-1", "above_valence_band_eV": 0.38, "below_conduction_band_eV": 0.53}], "formation_energy_with_fermi_level_at_valence_band_top_eV": {"+1": 2.07, "0": 2.59, "-1": 2.83}, "formation_energy_with_fermi_level_in_mid_gap_eV": 2.38, "growth_for_these_energies": {"favours_the_defect": "most", "chemical_potentials_from_elements_at_0_K_eV": {"O": -3.54, "As": -0.91}, "in_equilibrium_with": ["the phases into which the crystal would decompose, in its place", "solid GaSb from the Materials Project", "solid GaO from our own calculations"]}, "capture_of_a_carrier": {"charge_before": 0, "captures": "hole", "zero_phonon_line_eV": 0.51, "relaxation_energy_eV": 0.12, "mean_phonon_energy_meV": 25, "huang_rhys_factor": 4.9, "classical_barrier_to_nonradiative_capture_eV": 0.32, "emission_peak_if_radiative_eV": 0.39, "emission_width_at_300_K_eV": 0.19}}, "structure": {"cell": {"a": 11.455}, "sites": [["Ga", "16e", 0.1295, 0.1295, 0.1295], ["Ga", "16e", 0.6247, 0.6247, 0.6247], ["Sb", "4a", 0, 0, 0], ["As", "4b", 0.5, 0.5, 0.5], ["As", "24g", 0.0001, 0.25, 0.25]], "relaxed_in": "r²SCAN", "starting_structure": "an ordered model of a disordered alloy, made by putting other elements into a structure from the Materials Project or the Crystallography Open Database and relaxing it with the learned potential PET-OMat"}, "ground_state": {"method": "r²SCAN", "program": "our DFT code", "energy_above_hull_meV_per_atom": 18, "magnetic_order": "none"}, "notes_on_the_results": {"notes": ["Charges from +1 to −1 were calculated, in a supercell of 64 atoms whose images lie 11.5 Å apart. There, at one mean-value k-point, away from Γ, VASP relaxed 17 defect structures with PBEsol, and then, with r²SCAN, the best at each charge that the defect held. A relaxation stops, often at its first step in the second functional, once it is predicted to gain under 4 meV more in the first or 8 meV in the second, and that gain is counted. One that runs out of steps may have up to 50 meV left. The size correction (after Kumagai and Oba) uses a static permittivity of 13.2, from our DFT code's perturbation theory with r²SCAN. That functional gives this crystal a direct gap of only 0.55 eV, so the permittivity is a rough one, from a coarse k-mesh that avoids the points of high symmetry. Each of two sites of As had its own search through the charges. The numbers here are for the site As2, on which the defect costs least in r²SCAN, to within 0.05 eV, at a charge of −1.", "Aligned by the mean electrostatic potential, HSE06's valence-band top lies 0.16 eV below r²SCAN's, and its conduction-band bottom 0.23 eV above r²SCAN's, whose gap is 0.53 eV with the supercell's settings. These values leave out spin–orbit coupling, which narrows the ground state's gap by 0.14 eV. Unless it is said below, a deep level stays put while those edges move, so its depth changes by that edge's shift.", "With r²SCAN, VASP also relaxed the states that are stable or nearly so in a larger supercell, of 128 atoms whose images lie 16.2 Å apart, and corrected them likewise. That changed their energies by +0.01 eV at +1, −0.02 eV at 0 and −0.03 eV at −1. The results include those changes, while the structures, the relaxation that follows a capture and any other state's energy are the first cell's. Counting from the valence-band top, the first cell alone gave (+1/−1) at 0.40 eV.", "The level (+1/−1) takes more than one electron at once (negative U), and there the charge 0 lies 0.13 eV higher.", "At a charge of +1, it has 4 Ga at 2.12 to 2.28 Å, where As had 4 Ga at 2.45 to 2.48 Å. At a charge of −1, it has 3 Ga at 1.94 to 2.17 Å, where As had 4 Ga at 2.45 to 2.48 Å (of which 1 Ga is now 2.96 Å away), and lies 0.8 Å off the site, and one Ga atom has moved 0.9 Å towards the defect's site.", "These energies put the crystal 18 meV per atom above its competing phases of other formulas, which is within the functional's error, so it is taken as level with them, which narrows the chemical potentials' range or fixes them.", "At a charge of 0 the defect can capture a hole from the valence-band top, which frees 0.51 eV. The atoms then move, by 1.6 amu^½ Å in mass-weighted distance, and give 0.12 eV to phonons, so the emission peaks at 0.39 eV. By the forces that set off that motion, the phonons' mean energy is 25 meV, and so the Huang–Rhys factor is 4.9. That makes the band 0.13 eV wide at half its height in the cold, and 0.19 eV at 300 K. The two states' parabolas cross 0.32 eV up, which is the classical barrier to capture without light. Any error in HSE06's gap passes into these energies. This capture is at the level (+1/0), 0.51 eV above the valence-band top and 0.40 eV below the conduction-band bottom. That isn't among the levels above, since the state at a charge of 0 misses being stable by 0.13 eV where it comes nearest. In that state, with one unpaired electron and 33% of the atoms' spin on three Ga, it has 4 Ga at 2.10 to 2.23 Å, where As had 4 Ga at 2.45 to 2.48 Å. Stiff modes rule the phonons' mean energy, so the Huang–Rhys factor is a lower bound. In our tests in GaN, this method's emission peaks were 0.15 to 0.9 eV too low.", "The levels on the other site are only for information, and are from r²SCAN's energies in the first supercell, counted from HSE06's valence-band top. On As1 it costs 0.32 eV more in mid-gap, and has (+1/0) at 0.49 eV; (0/−1) at 0.74 eV, though not all of that is settled.", "The remaining notes are on the crystal's structure and ground state.", "Without spin–orbit coupling, a narrow gap in r²SCAN of a compound of Sb, Te, Hg or Tl can be too wide as well as too narrow."]}, "run_times": {"this_property": ["Our DFT code, r²SCAN single point (16 atoms, 3×3×3 k-mesh): 9 s on 4 vCPUs (Intel Xeon Platinum 8488C).", "Our DFT code, HSE06 single point (16 atoms, 4×4×4 k-mesh): 40 s on 16 vCPUs (AMD EPYC).", "Our DFT code, r²SCAN single point with band energies (16 atoms, 4×4×4 k-mesh, bands at 4 k-points): 15 s on 4 vCPUs (Intel Xeon 6975P-C).", "Our DFT code, r²SCAN DFPT permittivity and Born charges with their ground state (16 atoms, 3×3×3 k-mesh): 7.4 min on 4 vCPUs (Intel Xeon Platinum 8175M).", "Our DFT code, r²SCAN DFPT Γ-point phonons with their ground state (16 atoms, 3×3×3 k-mesh): 15 min on 16 vCPUs (AMD EPYC).", "pydefect, finite-size charge corrections, 20 runs: 2 to 3 s each on 4 vCPUs (AMD EPYC), summing to 45 s.", "Its runs, timed or not, include those on the perfect crystal, and any on an element, but not those behind its hull of competing phases."]}}